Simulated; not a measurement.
{"formula": "MgZn2S3", "space_group": "Imm2", "property": "refractive index and optical absorption", "method": {"name": "r²SCAN by independent particles, moved to HSE06's gap, without excitons, local fields, phonons or spin–orbit coupling", "program": "dft", "known_error": "In our tests on 54 crystals with direct gaps over 1.2 eV, it missed the refractive index measured below the gap by 3% on average, while Abbe numbers were about a quarter too high, and absorption near the edge was often only half the measured."}, "notes": ["The onsets share the error of HSE06's gap. In our tests on 150 semiconductors to which it gave 1 to 4 eV, HSE06 missed the measured gap by 0.3 eV on average, and was up to about 1 eV too narrow in ionic ones.", "The remaining notes are on the crystal's structure and ground state.", "The gap in r²SCAN is typically 20 to 30% too narrow, by our tests."], "structure": {"cell": {"a": 3.869, "b": 11.629, "c": 5.489}, "sites": [["Mg", "2a", 0, 0, 0], ["Zn", "4d", 0, 0.3316, 0.001], ["S", "2b", 0, 0.5, 0.2335], ["S", "4d", 0, 0.1716, 0.2585]], "relaxed_in": "r²SCAN", "starting_structure": "a calculated one from the Alexandria database"}, "values": {"refractive_index_at_long_wavelengths": 2.17, "electronic_permittivity": 4.72, "refractive_index_at_589_nm": 2.25, "refractive_index_at_589_nm_by_polarisation": {"along a": 2.26, "along b": 2.25, "along c": 2.25}, "birefringence_at_long_wavelengths": 0.01, "birefringence_at_589_nm": 0.012, "abbe_number": 21, "onset_of_direct_absorption_at_1_per_μm_eV": 3.73, "onset_above_band_gap_eV": 0.03, "onset_of_direct_absorption_at_10_per_μm_eV": 4.73, "direct_absorption_at_589_nm_per_μm": 0, "efficiency_of_an_ideal_solar_cell_0.5_μm_thick_by_direct_absorption_percent": 0.5}, "ground_state": {"method": "r²SCAN", "program": "dft", "energy_above_hull_meV_per_atom": 21, "magnetic_order": "none"}, "notes_on_the_results": {"notes": ["Every transition is moved up by 0.60 eV, which makes the least direct gap 3.70 eV, as in HSE06. That is also its band gap.", "The transition across r²SCAN's least direct gap, at Γ, is allowed: its Kane energy 2|p|²/m is 11 eV, as a mean over polarisations (12 along a, 10 along b and 11 along c). That is summed over the 3 transitions within about 0.03 eV of the lowest.", "The polarisations' onsets lie close together: their spread, from where one reaches 1 per μm to where all do, is 0.03 eV.", "Up to 11 eV, the mean ε₂, smoothed, has peaks of 13 at 6.9 eV and 8.9 at 8.9 eV."]}, "run_times": {"this_property": ["HSE06 single point (6 atoms, 48 k-points): 18 s on 16 vCPUs (AMD EPYC).", "r²SCAN single point with independent-particle optics, 2 runs (6 atoms, 135 k-points): 5 s (1 k-point for the optics, 12 empty bands) and 48 s (25 empty bands) on 4 vCPUs (AMD EPYC).", "Together these used 8.3 vCPU-minutes."]}}